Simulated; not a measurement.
{"material": "amorphous C₇₃H₂₇ at 2.692 g/cm³", "nominal_atomic_percent": {"C": 73.0, "H": 27.0}, "how_its_cells_were_made": "Learned potentials (NEPs) cooled 6 melts of about 126 atoms (starting temperature 4000 K) at 8.8 K/ps, at the stated density. Of several coolings of each, the amorphous one of lowest energy was annealed by the learned potential PET-MAD. The amorphous ones were 3 from NEP89. VASP, in r²SCAN+rVV10 without spin, then relaxed each glass's atoms at 0 K. Springs hindered gas molecules from forming while it was hot. The density is an input. So fast a quench leaves far more dangling bonds than a real film has, and the composition may really crystallise or unmix.", "cell": "Number 2 of 3. One cell's values scatter about the glass's.", "atoms_in_the_cell": {"C": 92, "H": 34}, "structure": {"method": "A learned potential's quench, last relaxed in r²SCAN+rVV10 by our DFT code.", "cubic_cell_side_angstrom": 8.891, "positions_angstrom": {"C": [[1.35, 1.45, 4.01], [1.61, 0.06, 6.99], [6.04, 4.01, 3.33], [6.79, 4.67, 2.45], [2.17, 0.73, 3.02], [0.48, 4.82, 4.96], [8.51, 5.95, 0.37], [7.44, 2.56, 8.39], [5.49, 2.33, 1.57], [5.52, 0.71, 6.12], [2.04, 0.92, 1.69], [7.23, 7.81, 4.4], [3.3, 2.9, 4.38], [5.05, 8.75, 1.17], [2.77, 7.42, 5.38], [3.38, 4.27, 8.65], [3.48, 1.77, 7.89], [3.57, 8.63, 5.05], [6.71, 5.1, 7.57], [3.26, 8.06, 8.43], [5.61, 3.53, 0.73], [3.87, 2.98, 3.05], [3.65, 4.24, 2.25], [7.79, 1.67, 5.33], [0.76, 2.35, 7.23], [7.63, 3.03, 5.87], [8.36, 0.64, 6.01], [7.08, 5.89, 6.47], [5.14, 7.12, 3.34], [0.58, 3.77, 0.45], [7.34, 8.86, 2.07], [3.97, 7.93, 0.77], [8.69, 5.96, 1.84], [7.41, 6.0, 2.68], [1.23, 3.99, 3.98], [1.86, 2.8, 4.65], [5.71, 0.66, 7.46], [5.34, 2.06, 5.42], [0.21, 7.22, 5.77], [1.08, 6.18, 2.24], [0.8, 5.14, 8.64], [3.36, 8.83, 3.53], [7.26, 1.4, 4.01], [0.24, 6.27, 4.59], [5.15, 1.26, 0.82], [7.43, 7.7, 8.04], [5.69, 3.99, 7.24], [3.63, 7.35, 3.11], [1.05, 1.44, 0.74], [7.74, 7.14, 6.7], [1.28, 6.75, 3.6], [6.07, 3.34, 5.87], [5.86, 4.47, 4.76], [2.27, 5.61, 8.89], [2.79, 0.31, 7.84], [1.31, 2.6, 8.7], [4.41, 6.14, 7.63], [7.98, 8.15, 5.63], [8.82, 0.76, 0.51], [3.96, 2.42, 5.46], [7.68, 6.36, 4.11], [4.35, 4.39, 0.91], [8.55, 8.42, 1.22], [2.44, 6.65, 6.6], [6.09, 6.76, 2.22], [6.1, 8.16, 1.84], [8.05, 4.19, 5.01], [7.7, 0.04, 3.5], [7.19, 5.28, 8.87], [7.05, 5.34, 5.1], [2.23, 6.26, 1.34], [5.02, 1.68, 8.26], [2.7, 6.62, 4.11], [5.76, 7.75, 4.44], [3.16, 2.26, 6.55], [0.59, 0.92, 6.85], [1.84, 2.85, 6.25], [6.88, 4.27, 1.03], [3.3, 7.07, 1.69], [2.8, 2.83, 8.78], [8.55, 7.44, 0.07], [3.02, 6.67, 7.92], [8.01, 3.3, 0.72], [8.29, 3.05, 7.2], [1.48, 7.69, 6.25], [7.69, 1.13, 8.58], [5.88, 2.94, 8.28], [5.05, 8.49, 5.31], [5.37, 2.72, 3.0], [4.25, 4.66, 7.4], [6.9, 0.16, 8.06], [5.79, 1.72, 4.0]], "H": [[2.17, 5.66, 6.3], [7.74, 2.12, 3.33], [0.61, 7.64, 8.48], [8.08, 2.62, 1.57], [3.01, 5.61, 4.31], [5.62, 6.2, 1.44], [1.16, 0.78, 4.82], [4.81, 6.67, 6.77], [0.65, 5.13, 7.57], [3.93, 5.07, 2.87], [6.6, 7.1, 8.41], [0.57, 3.68, 3.17], [2.0, 4.56, 3.52], [5.08, 6.35, 8.44], [1.16, 7.83, 3.5], [8.77, 0.03, 3.56], [7.91, 3.83, 4.01], [2.89, 0.54, 1.16], [3.19, 0.56, 5.61], [0.49, 8.21, 1.86], [2.01, 3.9, 6.49], [4.65, 5.42, 0.88], [0.94, 4.81, 5.92], [3.03, 2.56, 0.9], [0.45, 1.74, 3.51], [3.72, 4.52, 6.47], [4.17, 0.48, 3.07], [8.47, 4.07, 7.38], [2.6, 4.32, 2.04], [4.88, 4.94, 4.9], [5.33, 0.8, 3.73], [7.16, 0.99, 1.78], [3.39, 2.19, 2.5], [1.02, 3.88, 1.43]]}}, "density": {"method": "It's an input.", "g_per_cm3": 2.69}, "pressure": {"method": "The static pressure at that density, in r²SCAN+rVV10 by our DFT code.", "known_error": "It was within 1.5 GPa of VASP's in 19 films. It depends on the quench, and isn't a prediction of a deposited film's stress.", "caution": "Some of these results are doubtful; see the notes after them.", "gpa": 20.3, "notes_on_the_results": {"caution": ["At this density the quenched network is strongly compressed, so the values below aren't those of a film that is free of stress."]}}, "thermal_conductivity": {"method": "Calculated by the harmonic theory of Allen and Feldman, in r²SCAN+rVV10 without spin, by our plane-wave PAW DFT code. That relaxed the cell's atoms again at its volume, to 0.003 eV/Å, and found its force constants by perturbation theory, at 500 eV and the k-point (¼, ¼, ¼). They were interpolated to 4×4×4 wavevectors. The long-ranged forces of the Born charges are left out in this cell, where the filled and empty levels at that k-point, which may be a defect's, lie within 0.5 eV, and the levels there are smeared by 0.05 eV. A mode's diffusivity sums its couplings to the others by the heat flux, and we gave that sum's delta function a Gaussian's standard deviation of 2.9 meV, which is four spacings of the lower half of the modes. The modes have Bose–Einstein statistics, and the structure is frozen at every temperature. Anharmonicity, the long free paths of sound waves, any electrons' heat and a film's interfaces are left out.", "known_error": "It failed its check, and can read far too low. For 17 films of silicon nitride, silicon and carbon at room temperature, it gave a median 0.7 of the measured value, and 0.4 to 1.0 for eight in ten. It told them apart no better than one constant does. Hydrogenated silicon came out at a third of the measured value, and a bulk diamond-like carbon at under a tenth. Three carbon films read 0.8 to 1.5 at room temperature, and 0.4 to 0.9 at 100 K.", "cautions": ["Some of these results are doubtful; see the notes after them."], "at_300_k_w_per_m_k": 1.88, "along_x_y_and_z_at_300_k_w_per_m_k": [1.83, 1.82, 1.98], "by_temperature_w_per_m_k": {"100 K": 0.44, "150 K": 0.824, "200 K": 1.21, "250 K": 1.56, "300 K": 1.88, "400 K": 2.36, "500 K": 2.7, "600 K": 2.93}, "notes_on_the_results": {"cautions": ["In this cell, halving or doubling the Gaussian changes the value at 300 K by 12%.", "In this cell, halving or doubling the Gaussian changes the value at 100 K by 36%."]}}, "notes_on_the_results": {"remarks": ["3 of the 6 melts ended with crystallites or stacked layers, and are left out."]}, "run_times": ["r²SCAN+rVV10 relaxation, perturbation theory and Allen–Feldman sums in our DFT code (126 atoms): 420 s on 16 vCPUs (AMD EPYC)."]}